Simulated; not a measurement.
{"material": "amorphous As₃₁Ge₂₆Ga₁₂Se₃₁", "nominal_atomic_percent": {"As": 31.0, "Ga": 12.0, "Ge": 26.0, "Se": 31.0}, "how_its_cells_were_made": "A learned potential (a NEP) cooled 6 melts of about 100 atoms (starting temperature 1200 K) at 0.7 K/ps, under 0.3 GPa, and another, PET-MAD, annealed them. VASP, in r²SCAN+rVV10 without spin, then relaxed each glass's atoms and volume at 0 K. The melts were cooled under a load, which was chosen to bring six trial glasses near their measured densities. So fast a quench leaves more disorder than a real glass has, and the composition may really crystallise or unmix.", "cells": 6, "density": {"method": "The volume that VASP's r²SCAN+rVV10 gave after the learned potential's quench.", "known_error": "It was about 4% under the measured density in 32 chalcogenide glasses and films.", "g_per_cm3": 4.82}, "thermal_conductivity": {"method": "Calculated by the harmonic theory of Allen and Feldman, in r²SCAN+rVV10 without spin, by our plane-wave PAW DFT code. That relaxed each cell's atoms again at its volume, to 0.003 eV/Å, and found its force constants by perturbation theory, at 420 eV and Γ. They were interpolated to 4×4×4 wavevectors, with the long-ranged forces of the Born charges. Those forces are left out in cells 1, 5 and 6, where the filled and empty levels at that k-point, which may be a defect's, lie within 0.5 eV, and the levels there are smeared by 0.05 eV. A mode's diffusivity sums its couplings to the others by the heat flux, and we gave that sum's delta function a Gaussian's standard deviation of 0.48 to 0.51 meV, which is four spacings of the lower half of the modes. The modes have Bose–Einstein statistics, and the structure is frozen at every temperature. Anharmonicity, the long free paths of sound waves, any electrons' heat and a film's interfaces are left out.", "known_error": "It usually reads low, and it failed its check on changes. For about 35 chalcogenide glasses and films at room temperature, it gave a median of about 0.75 of the measured value, and 0.6 to 1.15 for eight in ten. Most bulk selenides read about 0.7, as did Ge₂Sb₂Te₅, the best-measured film, while one laboratory's films and two Te-rich glasses mostly read high. It followed the changes among bulk Ge–Ga–Se glasses, but among like tellurides it did worse than assuming none. Other temperatures are unchecked, and many such glasses soften or crystallise below 600 K.", "numerical_tests": "In tests on about ten chalcogenide cells, another k-point moved the value at 300 K by up to 4%, and the recommended 500 eV by about 1% at most. Leaving out the Born charges' forces lowered it by 2 to 6%. VASP's force constants, with our own sum, gave 7% more in one cell. Twice the atoms moved GeSe₂'s by −1 ± 3%.", "at_300_k_w_per_m_k": 0.207, "its_standard_error_over_the_cells": 0.004, "by_cell_at_300_k_w_per_m_k": {"1": 0.216, "2": 0.197, "3": 0.201, "4": 0.198, "5": 0.216, "6": 0.217}, "thermal_diffusivity_at_300_k_mm2_per_s": 0.137, "by_temperature_w_per_m_k": {"100 K": 0.181, "150 K": 0.196, "200 K": 0.202, "250 K": 0.205, "300 K": 0.207, "400 K": 0.209, "500 K": 0.21, "600 K": 0.211}}, "minimum_thermal_conductivity": {"method": "Cahill and Pohl's formula, for comparison, with the speeds of sound from Voigt's averages of VASP's r²SCAN+rVV10 elastic constants. For those a learned potential proposed how the ions follow a strain.", "known_error": "It reads high. For about 35 chalcogenides, the value at 300 K was a median 1.3 times the measured one, and 1.1 to 2.1 for eight in ten. Such cells' Young's moduli average about 14% under the measured ones, so the speeds are probably a little low.", "longitudinal_and_transverse_speeds_km_per_s": [3.08, 1.72], "at_300_k_w_per_m_k": 0.4, "at_high_temperature_w_per_m_k": 0.42}, "thermodynamics": {"method": "Our harmonic sums over the same r²SCAN+rVV10 modes of our DFT code, at constant volume.", "known_error": "They weren't checked against measurements. They leave out anharmonicity, expansion, the glass transition and the configurational entropy.", "heat_capacity_j_per_g_k": {"100 K": 0.221, "150 K": 0.27, "200 K": 0.294, "250 K": 0.307, "300 K": 0.314, "400 K": 0.322, "500 K": 0.326, "600 K": 0.328}, "vibrational_entropy_at_300_k_j_per_k_and_mole_of_atoms": 37.6, "zero_point_energy_mev_per_atom": 28.8}, "vibrations": {"method": "Our sums over the same harmonic r²SCAN+rVV10 modes and Allen–Feldman diffusivities of our DFT code, with the cells pooled. A participation ratio is 1 where all atoms share a mode's energy equally.", "known_error": "They weren't checked against measurements. In four cells of various glasses, VASP's wavenumbers agreed within about 5 cm⁻¹ (root mean square). So small a cell describes the lowest band poorly, and overstates a localised mode's participation ratio.", "columns": ["per cent of the modes", "their mean diffusivity in mm²/s", "per cent of the conductivity at 300 K", "their mean participation ratio at Γ", "per cent of the infrared intensity at Γ, by the Born charges of cells 2, 3 and 4"], "by_wavenumber_per_cm": {"0 to 20": [0.6, 1.216, 5.7, 0.17, 0.0], "20 to 40": [4.8, 0.422, 15.6, 0.44, 0.6], "40 to 60": [8.3, 0.298, 19.1, 0.47, 1.7], "60 to 80": [10.5, 0.228, 18.4, 0.5, 3.3], "80 to 100": [10.6, 0.182, 14.6, 0.52, 3.7], "100 to 120": [8.4, 0.141, 8.9, 0.47, 3.9], "120 to 140": [5.1, 0.082, 3.2, 0.32, 4.0], "140 to 160": [3.8, 0.056, 1.6, 0.23, 5.6], "160 to 180": [5.3, 0.052, 2.0, 0.22, 6.5], "180 to 200": [6.2, 0.046, 2.1, 0.22, 9.6], "200 to 220": [6.4, 0.042, 1.9, 0.23, 13.0], "220 to 240": [9.3, 0.042, 2.7, 0.25, 15.3], "240 to 260": [9.3, 0.039, 2.5, 0.24, 15.3], "260 to 280": [7.4, 0.028, 1.4, 0.17, 11.8], "280 to 300": [3.4, 0.013, 0.3, 0.08, 5.0], "300 to 320": [0.5, 0.002, 0.0, 0.03, 0.8]}}, "dielectric_response": {"method": "Perturbation theory in r²SCAN+rVV10 by our DFT code, on one shifted k-point, with the ions' part from the harmonic modes at Γ. One soft mode can dominate that part in a cell, so these are medians over cells 2, 3 and 4.", "known_error": "These weren't checked against measurements, and defect levels in a quenched cell's gap can inflate them. In 99 chalcogenide cells the electronic constant was a median 6% above that of a method in VASP, and the static one 9%. In cells 2, 3 and 4, the program warned that the k-points may be too few for this response.", "electronic_dielectric_constant": 11.0, "static_dielectric_constant": 15.3, "mean_born_charges_e": {"As": -0.44, "Ga": 2.42, "Ge": 1.73, "Se": -1.92}}, "run_times": ["r²SCAN+rVV10 relaxation, perturbation theory and Allen–Feldman sums in our DFT code, 3 runs (97 to 103 atoms): 2,432 to 2,680 s each on 16 vCPUs (AMD EPYC).", "r²SCAN+rVV10 relaxation, perturbation theory with a field and Allen–Feldman sums in our DFT code, 3 runs (97 to 103 atoms): 2,591 to 3,626 s each on 16 vCPUs (AMD EPYC)."]}